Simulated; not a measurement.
{"formula": "CsVO3", "space_group": "Pbcm", "property": "the paramagnet's gap, local moments and mass enhancement, from its d electrons' repulsion", "method": {"name": "DFT+DMFT, starting from the crystal as relaxed in r²SCAN", "program": "w2dynamics 1.1.5; Quantum ESPRESSO 7.5; TRIQS 4.0.2", "settings": {"double_counting": "following", "bands": "pbesol", "kelvin": 600, "anion_u": true}, "run_in": "PBEsol+DMFT at 600 K", "by_quantity": ["band gap: PBEsol+DMFT at 600 K, paramagnetic"], "in_general": "Dynamical mean-field theory solves open d shells' density–density repulsion by quantum Monte Carlo, without magnetic order, spin–orbit coupling or correlations between atoms. It starts from DFT, with a fixed U lowering anions' p levels. U is from linear response (±0.5 eV), and J 70% of the atom's. Gaps are mostly within 1 eV of measurement (Fe₂O₃'s is nearly doubled), γ within about threefold. Some Mott insulators stay metallic. This calculation starts from PBEsol's bands. In our tests its gaps on r²SCAN's and PBEsol's bands differed by up to about 0.8 eV, either way. On r²SCAN's its γ was lower in 9 of 10 metals, typically by 15%, and so further below measurement in 8. On r²SCAN's bands over a third of the high-spin oxides of Mn, Fe and Co didn't settle, and so got no values. On PBEsol's, the fluoride MnF₂'s gap is 2 to 4 eV too narrow. Quantum ESPRESSO gives the bands and U. TRIQS gives the orbitals and lattice sums, and w2dynamics the Monte Carlo, which TRIQS repeats. Our own scripts run the loop, fit the self-energy, and derive gaps, masses and γ.", "caveats": ["A broad band may give none, though it holds many states. The gap is found from a self-energy that is continued from imaginary frequencies, so gaps that differ by under about 0.4 eV may differ only by noise.", "Hund's coupling, the double counting and the use of a U on anions were chosen here to suit measured gaps, masses and heat capacities, perhaps including this crystal's."]}, "notes": ["DFT+DMFT of the paramagnet at 600 K, by w2dynamics and TRIQS on Quantum ESPRESSO's PBEsol bands without spin. The p levels are lowered by a fixed U, from linear response in other compounds: 8 eV on O. The d shells have U from linear response and J at 70% of the free atom's: 5.3 and 0.64 eV for V."], "structure": {"cell": {"a": 5.458, "b": 12.305, "c": 5.783}, "sites": [["Cs", "4d", 0.0859, 0.0977, 0.25], ["V", "4d", 0.4494, 0.8279, 0.25], ["O", "4c", 0.4588, 0.25, 0], ["O", "4d", 0.1514, 0.8471, 0.25], ["O", "4d", 0.4102, 0.4451, 0.25]], "relaxed_in": "r²SCAN", "starting_structure": "a measured one from the Crystallography Open Database"}, "values": {"paramagnet's_state_by_DMFT_(insulator_semimetal_bad_metal_damped_metal_or_Fermi_liquid)": "insulator", "paramagnet's_gap_by_DMFT_in_eV": 3.8, "magnetic_ions'_share_of_the_states_at_the_poorer_edge_of_the_gap_by_DMFT_taken_as_0_if_there_is_no_gap_or_a_wide_band_sets_it_in_%": 0, "mass_enhancement_by_DMFT": null, "electronic_heat_capacity_coefficient_γ_by_DMFT_per_formula_unit_in_mJ/(mol_K²)": null, "paramagnet's_largest_lasting_local_moment_along_one_axis_by_DMFT_in_μB": 0, "largest_instantaneous_local_moment_along_one_axis_by_DMFT_in_μB": 1.48}, "notes_on_the_results": {"notes": ["The paramagnet is an insulator, with a gap of 3.8 eV, where the bands have a gap of 3.7 eV. In their nearest 0.5 eV, the main bodies of states are 3% V d on the filled side and 78% V d on the empty one.", "V's d shell holds 2.65 electrons with its share of the bonds (2.85 in the bands), and that number fluctuates by ±1.02. Electrons in each orbital, lowest level first (x lies along a, and z at right angles to a and b): e 0.45; e (dxz) 0.54; t₂ (dyz) 0.50; t₂ 0.56; t₂ 0.60.", "V's moment is 1.48 μB at any instant, as a root mean square along one axis, and 0.00 μB of that lasts rather than being screened. Its d states peak at about −5.0, −2.8, +2.7 and +4.8 eV from the middle of the gap. Peaks that lie over 1 eV away are rough, and may merge. A broad band may give none, though it holds many states. The gap is found from a self-energy that is continued from imaginary frequencies, so gaps that differ by under about 0.4 eV may differ only by noise."]}, "run_times": {"this_calculation": ["Quantum ESPRESSO, DFPT@PBEsol linear-response Hubbard U with its ground state (20 atoms, 1 perturbed atom, coarse k- and q-meshes): 13 min on 16 vCPUs (AMD EPYC)."]}}